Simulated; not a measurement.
{"material": "amorphous Sn₅₇Ga₂₀In₁₇Zn₆ oxide", "family": "amorphous oxide semiconductors", "design": {"base": "Sn", "second": "Zn", "second_percent": 6, "third": "Ga", "third_percent": 20, "fourth": "In", "fourth_percent": 17}, "nominal_atomic_percent": {"Ga": 7.26, "In": 6.17, "O": 63.7, "Sn": 20.69, "Zn": 2.18}, "method": "One cell of this glass, which learned potentials quenched from the melt and DFT then relaxed. One cell's values scatter about the glass's. Springs kept the hot anions from pairing. So fast a quench leaves more disorder than a real glass has, and the composition may really crystallise or unmix. VASP then calculated the cells in r²SCAN+rVV10 at one k-point, without spin. A cell counts as relaxed if no force is over 0.15 eV/Å. A learned potential proposes how the ions follow a strain or a field, and directions in which it slides are pinned. That can leave one cell's modulus a fifth too high. The moduli are Voigt's averages, an upper bound. Neighbours are counted within 1.32 times the cation's usual distance to its three nearest anions, and their means are over the cations. The mean bond length averages each kind of bond's median. The formation energy is from the elements' crystals and molecules, whose runs had their own cutoff and k-meshes, with no correction. The electrons' responses are plain r²SCAN's. The spectrum is of independent electrons on a finer mesh, with the empty bands raised by HSE06's shift. Tauc's line is fitted where α is 30,000 to 200,000 per cm, and no gap is given where it ends well below the cells' lowest transitions. The index is at 633 nm, from ε∞ in a finite field, with that spectrum's dispersion.", "check_against_measurements": {"summary": "Against measurements on dense films and bulk glasses of oxides and oxynitrides, this method's mean error, and its root-mean-square error in a change, were: density 1% low and 5% (45 cases); Young's modulus 18% low and 21% (29 cases); index 1% high and 3% (34 cases); dielectric constant κ 3% low and 37% (76 cases); Tauc gap 13% low and 23% (31 cases, and 1 with no value). Over amorphous materials of all sorts, they were 1% high and 2% for 50 bond lengths, and 1% high and 13% for 53 coordination numbers. No formation energy or thermal conductivity was compared.", "properties": {"density": {"bar": "met", "least_change_taken_as_resolved": "12%"}, "Young's modulus": {"bar": "missed, with an error in a change of 21% (23% among films), against a bar of 11% and 64% for predicting no change", "least_change_taken_as_resolved": "26%"}, "refractive index": {"bar": "missed, with an error in a change of 4.1% among films, against a bar of 3.5% and 19% for predicting no change", "least_change_taken_as_resolved": "7%"}, "dielectric constant κ": {"bar": "missed, with an error in a change of 37% (45% among films), against a bar of 15% and 90% for predicting no change", "least_change_taken_as_resolved": "57%"}, "mean bond length": {"bar": "missed, with an error in a change of 2.7% among films, against a bar of 2% and 22% for predicting no change", "least_change_taken_as_resolved": "4%"}, "mean coordination number": {"bar": "missed, with an error in a change of 13% (15% among films), against a bar of 10% and 69% for predicting no change", "least_change_taken_as_resolved": "17%"}}}, "atoms_in_the_cell": {"Ga": 7, "In": 7, "O": 65, "Sn": 21, "Zn": 2}, "density_g_per_cm3": 6.353, "youngs_modulus_gpa": 134.682, "mean_coordination": 5.541, "mean_bond_length_angstrom": 2.058, "formation_energy_ev_per_atom": -1.794, "bulk_modulus_gpa": 122.803, "shear_modulus_gpa": 51.124, "failures": [], "structure_from_the_learned_potential": {"cubic_cell_side_angstrom": 10.907, "positions_angstrom": {"Ga": [[0.067, 7.325, 6.335], [4.496, 3.792, 9.896], [2.727, 9.632, 9.972], [0.41, 0.177, 9.076], [4.784, 2.861, 2.677], [9.013, 0.825, 7.059], [6.286, 2.451, 7.776]], "In": [[7.29, 5.972, 5.286], [9.487, 4.111, 7.763], [6.172, 1.236, 4.97], [5.595, 9.583, 7.832], [5.146, 0.831, 10.762], [5.005, 6.289, 7.889], [9.797, 9.705, 1.74]], "O": [[8.684, 0.007, 0.407], [0.971, 9.441, 9.525], [2.076, 1.181, 2.19], [9.942, 3.531, 10.12], [7.462, 2.788, 0.423], [3.094, 10.189, 5.438], [5.785, 3.117, 6.043], [6.456, 10.734, 9.409], [4.348, 1.372, 3.798], [7.862, 8.603, 1.599], [3.031, 6.334, 1.662], [10.264, 0.486, 2.933], [3.439, 8.724, 0.394], [5.134, 0.506, 6.792], [9.971, 2.335, 6.684], [6.886, 6.549, 7.212], [5.747, 4.523, 2.444], [0.702, 4.194, 7.527], [0.664, 3.582, 4.491], [5.917, 7.965, 9.811], [1.502, 9.421, 3.225], [9.527, 10.496, 5.847], [7.531, 9.217, 7.176], [6.928, 7.821, 4.183], [3.547, 4.866, 7.293], [9.03, 4.773, 5.787], [4.232, 2.549, 0.874], [0.707, 5.92, 10.158], [7.009, 10.411, 4.146], [4.25, 9.299, 3.199], [1.357, 0.963, 7.674], [1.135, 1.041, 4.757], [6.627, 2.266, 3.152], [5.006, 2.137, 9.131], [2.953, 2.409, 6.249], [5.448, 5.171, 10.846], [7.385, 1.357, 6.681], [8.403, 5.231, 0.829], [2.898, 7.088, 4.137], [7.945, 2.827, 8.794], [1.017, 3.365, 1.391], [3.499, 6.46, 9.374], [0.358, 1.259, 10.578], [9.519, 0.435, 8.763], [2.64, 3.703, 9.842], [3.066, 0.516, 10.438], [0.919, 8.955, 5.947], [5.883, 4.368, 8.57], [10.422, 7.305, 8.104], [8.602, 5.587, 8.956], [0.328, 6.629, 4.569], [3.543, 4.037, 3.687], [4.615, 8.01, 6.715], [1.822, 6.818, 7.031], [9.642, 8.942, 3.727], [0.065, 5.766, 2.269], [9.05, 7.449, 5.984], [0.211, 8.208, 1.138], [5.616, 7.204, 1.946], [8.184, 5.454, 3.411], [8.78, 8.365, 9.848], [5.187, 5.668, 5.024], [9.632, 3.395, 2.718], [3.498, 9.857, 8.3], [5.973, 10.305, 1.103]], "Sn": [[8.437, 7.499, 8.049], [2.157, 2.121, 0.282], [10.148, 5.025, 4.085], [4.094, 3.992, 5.622], [7.281, 9.406, 10.655], [9.055, 1.72, 10.324], [10.642, 4.771, 0.583], [1.949, 5.393, 8.568], [6.128, 9.154, 2.78], [3.203, 0.502, 7.036], [7.651, 3.719, 2.291], [8.165, 9.093, 5.186], [7.332, 4.516, 10.054], [0.443, 2.158, 3.004], [4.384, 5.939, 3.16], [0.111, 10.188, 4.537], [0.957, 2.558, 6.273], [1.385, 7.367, 2.643], [2.841, 8.17, 5.867], [3.05, 10.798, 3.455], [4.465, 7.066, 0.168]], "Zn": [[10.845, 7.822, 10.023], [7.698, 6.73, 1.983]]}}, "structure_relaxed_by_dft": {"cubic_cell_side_angstrom": 10.901, "positions_angstrom": {"Ga": [[0.078, 7.311, 6.33], [4.476, 3.778, 9.89], [2.725, 9.618, 9.974], [0.414, 0.178, 9.078], [4.778, 2.861, 2.666], [9.004, 0.804, 7.057], [6.282, 2.458, 7.761]], "In": [[7.284, 5.957, 5.282], [9.486, 4.112, 7.763], [6.185, 1.243, 4.952], [5.609, 9.588, 7.813], [5.136, 0.828, 10.735], [5.0, 6.294, 7.882], [9.793, 9.7, 1.733]], "O": [[8.669, 0.01, 0.41], [0.968, 9.42, 9.503], [2.085, 1.204, 2.197], [9.953, 3.521, 10.107], [7.45, 2.786, 0.428], [3.076, 10.212, 5.457], [5.78, 3.127, 6.025], [6.469, 10.74, 9.394], [4.345, 1.384, 3.8], [7.86, 8.599, 1.594], [3.022, 6.312, 1.66], [10.261, 0.487, 2.92], [3.425, 8.706, 0.413], [5.146, 0.498, 6.759], [9.973, 2.325, 6.704], [6.885, 6.53, 7.21], [5.745, 4.526, 2.444], [0.707, 4.204, 7.505], [0.667, 3.582, 4.491], [5.919, 7.958, 9.821], [1.512, 9.417, 3.227], [9.526, 10.474, 5.843], [7.546, 9.207, 7.172], [6.917, 7.809, 4.178], [3.547, 4.858, 7.3], [9.025, 4.756, 5.783], [4.232, 2.562, 0.85], [0.718, 5.921, 10.157], [7.017, 10.406, 4.138], [4.257, 9.315, 3.225], [1.368, 0.977, 7.686], [1.123, 1.046, 4.755], [6.633, 2.259, 3.141], [4.955, 2.111, 9.08], [2.953, 2.416, 6.24], [5.434, 5.168, 10.842], [7.389, 1.371, 6.662], [8.403, 5.227, 0.829], [2.907, 7.097, 4.134], [7.933, 2.82, 8.803], [1.001, 3.373, 1.389], [3.499, 6.461, 9.374], [0.345, 1.245, 10.602], [9.51, 0.43, 8.77], [2.615, 3.697, 9.825], [3.051, 0.515, 10.44], [0.916, 8.948, 5.936], [5.868, 4.354, 8.567], [10.422, 7.252, 8.099], [8.588, 5.581, 8.966], [0.341, 6.609, 4.564], [3.533, 4.045, 3.68], [4.623, 8.015, 6.707], [1.844, 6.831, 7.036], [9.642, 8.927, 3.717], [0.05, 5.764, 2.267], [9.048, 7.432, 5.973], [0.222, 8.207, 1.138], [5.609, 7.204, 1.951], [8.184, 5.449, 3.409], [8.781, 8.366, 9.83], [5.18, 5.675, 5.027], [9.614, 3.368, 2.737], [3.518, 9.863, 8.309], [5.947, 10.292, 1.092]], "Sn": [[8.438, 7.479, 8.04], [2.143, 2.127, 0.285], [10.143, 5.017, 4.083], [4.086, 3.999, 5.618], [7.279, 9.403, 10.647], [9.046, 1.72, 10.32], [10.629, 4.782, 0.572], [1.945, 5.399, 8.561], [6.127, 9.153, 2.776], [3.225, 0.531, 7.064], [7.646, 3.721, 2.292], [8.165, 9.076, 5.175], [7.311, 4.514, 10.054], [0.438, 2.162, 3.003], [4.38, 5.941, 3.162], [0.111, 10.181, 4.53], [0.958, 2.555, 6.272], [1.388, 7.358, 2.641], [2.848, 8.187, 5.862], [3.043, 10.809, 3.473], [4.459, 7.054, 0.176]], "Zn": [[10.833, 7.82, 10.02], [7.703, 6.731, 1.99]]}}, "run_times": ["melt and quench on the learned potential PET-MAD-S 1.6 (with VASP's single points, to correct its pressure), 6 runs (99 to 102 atoms): 2,363 to 3,587 s each on 16 vCPUs (AMD EPYC, Intel Xeon).", "r²SCAN+rVV10 relaxation in VASP, 6 runs (99 to 102 atoms): 601 to 9,555 s each on 16 vCPUs (AMD EPYC, Intel Xeon).", "r²SCAN response to a field in VASP, 4 runs (99 to 102 atoms): 1,416 to 2,306 s each on 16 vCPUs (AMD EPYC, Intel Xeon).", "r²SCAN+rVV10 force constants in VASP, 4 runs (99 to 102 atoms): 1,163 to 2,290 s each on 16 vCPUs (AMD EPYC, Intel Xeon).", "r²SCAN+rVV10 elastic constants in VASP, 6 runs (99 to 102 atoms): 1,690 to 3,308 s each on 16 vCPUs (AMD EPYC, Intel Xeon).", "HSE06 levels in VASP, 4 runs (99 to 102 atoms): 237 to 337 s each on 16 vCPUs (AMD EPYC, Intel Xeon).", "r²SCAN optical spectrum in VASP, 4 runs (99 to 102 atoms): 1,377 to 3,031 s each on 16 vCPUs (AMD EPYC, Intel Xeon)."]}